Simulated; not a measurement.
{"formula": "LaInO3", "space_group": "Pnma", "property": "relaxed structure and ground state", "method": {"name": "rev-vdW-DF2", "program": "VASP 6.6.1", "in_general": "The crystal is relaxed with density functional theory in VASP, a plane-wave PAW code, using rev-vdW-DF2, a nonlocal van der Waals functional, with spin. DFT starts from a learned potential's guess (PET-MAD or PET-OMat) where that lies near the starting structure, and from the starting structure too where the guess goes far. A few collinear magnetic orders are tried wherever a moment survives, and the relaxation keeps the starting symmetry unless such an order lowers it. All this is at 0 K, for perfectly ordered crystals, without zero-point energy, spin–orbit coupling or a Hubbard U. VASP gives the energies, forces and stresses, and our own optimiser moves the atoms and the cell, with the stress corrected for the finite cutoff."}, "values": {"volume_Å3_per_atom": 14.17, "density_g_per_cm3": 7.07, "formation_energy_eV_per_atom": -2.673, "band_gap_eV": 2.83, "least_direct_gap_eV": 2.83, "magnetic_order": "none"}, "structure": {"cell": {"a": 5.98, "b": 8.263, "c": 5.736}, "sites": [["La", "4c", 0.0562, 0.25, 0.4835], ["In", "4a", 0, 0, 0], ["O", "4c", 0.452, 0.25, 0.6171], ["O", "8d", 0.1969, 0.5615, 0.6939]], "relaxed_in": "rev-vdW-DF2", "starting_structure": "a measured one from the Crystallography Open Database", "before_relaxation": {"space_group": "Pnma", "cell": {"a": 5.94, "b": 8.216, "c": 5.723}, "sites": [["La", "4c", 0.0551, 0.25, 0.4831], ["In", "4a", 0, 0, 0], ["O", "4c", 0.471, 0.25, 0.615], ["O", "8d", 0.209, 0.5623, 0.692]]}}, "measured": ["Measured at 295 K: a = 5.940 Å, b = 8.216 Å and c = 5.723 Å (Park et al., Acta Crystallographica C, 2003; COD 2013696). The relaxed volume is 1.5% larger. In the measured cell, the relaxed fractional coordinates put every atom within 0.12 Å of its measured place."], "notes_on_the_results": {"notes": ["Relaxed LaInO₃: space group Pnma, 20 atoms in the primitive cell, 14.17 Å³ per atom, 7.07 g/cm³", "Neighbours: La has 8 O at 2.37 to 2.96 Å [1 more O at 3.50 Å]. In has 6 O (2 at 2.17 and 4 at 2.19 Å) [InO₆ octahedron]. O1 has 2 In at 2.19 Å and 2 La at 2.37 and 2.49 Å. O2 has 2 In at 2.17 and 2.19 Å and 3 La (1 at 2.40, 1 at 2.71 and 1 at 2.96 Å). The shortest La–In distance is 3.36 Å.", "Formation energy: −2.673 eV per atom, from double hcp La (space group P6_3/mmc), tetragonal In (space group I4/mmm) and O₂ molecules.", "Magnetism: no moments survive from a start with parallel spins.", "Band gap (rev-vdW-DF2): 2.83 eV, direct, at Γ."]}, "run_times": {"this_calculation": ["VASP, rev-vdW-DF2 single point, 2 runs (20 atoms): 3.0 min (72 k-points) and 3.3 min (24 k-points, spin-polarised, light settings) on 32 vCPUs (Intel Xeon).", "The learned potential PET-OMat, finite-difference Hessian to precondition DFT's relaxation (20 atoms): 11 s on 4 vCPUs (Intel Xeon).", "VASP, rev-vdW-DF2 relaxation (20 atoms, 24 k-points, 3 steps): 5.1 min on 32 vCPUs (Intel Xeon).", "VASP, rev-vdW-DF2 single point with band energies (20 atoms, 36 k-points, bands at 76 k-points): 6.6 min on 32 vCPUs (Intel Xeon).", "Together these used 9.6 vCPU-hours."]}}